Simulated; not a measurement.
{"formula": "YOF", "space_group": "Pnma", "property": "point defect", "of": {"defect": "interstitial H"}, "method": {"name": "DD-RSH-CAM supercell at one k-point, with the atoms held where r²SCAN left them after a search in PBEsol, and corrected for its size", "program": "VASP 6.6.1, with our DFT code for the band gap and the permittivities, and pydefect 0.10.1 for the correction", "known_error": "Hydrogen's levels were 0.13 eV from measured ones on average in eight semiconductors, though in wide gaps it came out deep where a shallow state is also seen."}, "notes": ["Charges from +1 to −1 were calculated, in a supercell of 96 atoms whose images lie 11.0 Å apart. There, at one mean-value k-point, away from Γ, VASP relaxed eleven defect structures with PBEsol, and then, with r²SCAN, the best at each charge that the defect held. A relaxation stops, often at its first step in the second functional, once it is predicted to gain under 4 meV more in the first or 8 meV in the second, and that gain is counted. One that runs out of steps may have up to 50 meV left. The size correction (after Kumagai and Oba) uses a static permittivity of 8.4 to 13.8 by axis.", "Only its likeliest places were calculated, so a lower one may have been missed. Only the nearest neighbours are listed, so longer bonds may be left out.", "In our tests on nine oxides of Zn, Cd or main-group metals, DD-RSH-CAM's gap was always wider than the measured one, by 0.7 eV on average. So this gap may be too wide, and levels may lie nearer one edge or both than is given.", "The remaining notes are on the crystal's structure and ground state.", "The gap in r²SCAN is typically 20 to 30% too narrow, by our tests."], "structure": {"cell": {"a": 10.961, "b": 3.697, "c": 4.064}, "sites": [["Y", "4c", 0.1014, 0.25, 0.2467], ["O", "4c", 0.0165, 0.25, 0.7449], ["F", "4c", 0.2736, 0.25, 0.5884]], "relaxed_in": "r²SCAN", "starting_structure": "a calculated one from the Alexandria database"}, "values": {"host_band_gap_eV": 8.51, "stable_charges": [1, -1], "transition_levels": [{"charges": "+1/-1", "above_valence_band_eV": 5.16, "below_conduction_band_eV": 3.34}]}, "ground_state": {"method": "r²SCAN", "program": "our DFT code", "energy_above_hull_meV_per_atom": 19, "magnetic_order": "none"}, "notes_on_the_results": {"notes": ["VASP then ran DD-RSH-CAM on three of the defect's structures and on the perfect cell, with the atoms held. Those are the states that were stable in r²SCAN or might become so, and the hybrid hasn't tested any other charge. The valence-band top is the perfect cell's highest level, moved by r²SCAN's step from its k-point to the true top, and the gap of 8.5 eV is DD-RSH-CAM's by our DFT code. DD-RSH-CAM's share of exact exchange falls from 100% at short range to 32% at long range, which is the inverse of the crystal's electronic permittivity, and is half way between at 0.3 Å.", "As the Fermi level rises through the gap, the defect's charge goes from +1 to −1. (+1/−1) lies 5.16 eV above the valence-band top and 3.34 eV below the conduction-band bottom. It takes more than one electron at once (negative U), and there the charge 0 lies 1.33 eV higher.", "Counting from the valence-band top, the study from r²SCAN's energies, in HSE06's gap of 6.7 eV, has (+1/−1) at 3.70 eV. That puts (+1/−1) 2.96 eV below HSE06's conduction-band bottom.", "At a charge of +1, it has 1 O at 0.99 Å. At a charge of −1, it has 3 Y at 2.28 to 2.37 Å, 4 F at 2.32 to 2.49 Å and 3 O at 2.60 to 2.70 Å.", "The remaining notes are on the crystal's structure and ground state.", "The crystal lies 19 meV per atom above another structure of this formula, a measured one (COD 2106385) in space group R-3m."]}, "run_times": {"this_property": ["Our DFT code, r²SCAN DFPT permittivity and Born charges with their ground state (12 atoms, 60 k-points, further k-points of its own for the field's response): 8 s on 16 vCPUs (AMD EPYC).", "Our DFT code, RPA@r²SCAN dielectric matrix at one q-point with its ground state (12 atoms, 4 k-points, 687 empty bands, 150 eV screening cutoff): 11 s on 16 vCPUs (Intel Xeon).", "Our DFT code, DD-RSH-CAM single point (12 atoms, 36 k-points): 19 s on 16 vCPUs (Intel Xeon).", "Our DFT code, r²SCAN single point (12 atoms, 60 k-points): 7 s on 4 vCPUs (AMD EPYC).", "Our DFT code, HSE06 single point (12 atoms, 36 k-points): 25 s on 16 vCPUs (AMD EPYC).", "Our DFT code, r²SCAN single point with band energies (12 atoms, 120 k-points, bands at 4 k-points): 13 s on 4 vCPUs (AMD EPYC).", "Our DFT code, r²SCAN DFPT Γ-point phonons, permittivity and Born charges with their ground state (12 atoms, 60 k-points, further k-points of its own for the field's response): 19 s on 16 vCPUs (AMD EPYC).", "pydefect, finite-size charge corrections, 13 runs: 2 s each on 4 vCPUs, summing to 26 s.", "Its runs, timed or not, include those on the perfect crystal, and the semilocal search for the defect's structures."]}}